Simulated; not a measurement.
{"formula": "TiNiPt6", "space_group": "P4/mmm", "property": "electric field gradients and quadrupole couplings", "method": {"name": "r²SCAN", "program": "our DFT code", "known_error": "These runs use our DFT code's usual PAW data, as the ground state did."}, "notes": ["The gradients are for atoms at rest. Vzz is the tensor's principal value of largest size. A coupling is the size of eQVzz/h, for the isotope's tabulated quadrupole moment Q (Stone, IAEA, INDC(NDS)-0833, 2021). A site's number counts its element's sites in the structure's order.", "Spin–orbit coupling is left out, which can move the gradients at and beside Pt. In our tests it moved some heavy elements' by next to nothing, and Bi's in Bi₂Se₃ by over half.", "The gradients are those of the magnetic state, whose order, uneven filling of the orbitals or slight distortion can give a site a gradient or an asymmetry that the structure's symmetry forbids. Where it makes a site's atoms differ, the largest is given. An NQR line leaves out the hyperfine field of that order, which would split it.", "The remaining notes are on the crystal's structure and ground state.", "A non-collinear magnetic order, of which none was calculated, may be lower.", "r²SCAN can give a metal moments that are too large, or that the real one lacks, and can choose the wrong order."], "caution": "Some of these results are doubtful; see the notes after them.", "structure": {"cell": {"a": 5.499, "c": 3.886}, "sites": [["Ti", "1a", 0, 0, 0], ["Ni", "1c", 0.5, 0.5, 0], ["Pt", "2f", 0, 0.5, 0], ["Pt", "4k", 0.249, 0.249, 0.5]], "relaxed_in": "r²SCAN", "starting_structure": "a calculated one from the Alexandria database"}, "values": {"sites": {"Ti": {"Vzz_1e21_V_per_m2": -1.14, "asymmetry": 0.0, "isotope": "49Ti", "quadrupole_coupling_size_MHz": 6.84, "highest_NQR_line_MHz": 1.46}, "Ni": {"Vzz_1e21_V_per_m2": -9.78, "asymmetry": 0.0, "isotope": "61Ni", "quadrupole_coupling_size_MHz": 38.3, "highest_NQR_line_MHz": 19.2}, "Pt1": {"Vzz_1e21_V_per_m2": 6.87, "asymmetry": 0.64, "Vzz_axis": "at right angles to c (towards a neighbouring Ti)"}, "Pt2": {"Vzz_1e21_V_per_m2": -4.73, "asymmetry": 0.09, "Vzz_axis": "at right angles to c"}}}, "ground_state": {"method": "r²SCAN", "program": "our DFT code", "energy_above_hull_meV_per_atom": 0, "magnetic_order": "antiferromagnetic"}, "notes_on_the_results": {"notes": ["By Löwdin's projections in our DFT code, Pt1's d orbitals hold 8.96 electrons, and dxy + dx²−y² − (dxz + dyz)/2 − dz² is +0.01, with z along the axis of Vzz; Pt2's d orbitals hold 8.96 electrons, and dxy + dx²−y² − (dxz + dyz)/2 − dz² is +0.07, with z along the axis of Vzz. These counts move charge from anions to cations, so they compare only between sites with like neighbours, and to about 0.03 electron. A positive imbalance makes Vzz more positive, but uneven p orbitals, which aren't counted, often outweigh it.", "The gradient at Pt1 and Pt2 is what is left of large parts that cancel.", "The gradient at Ni is less sure than the known error says. In our repeats of gradients over 0.3 × 10²¹ V/m² that passed our other checks, our DFT code's and VASP's sizes differed by over a quarter at 17 of 48 sites of Ni, against 4% of the sites of most other elements.", "At Ti and Ni, a coarser mesh of k-points may change the gradient by up to a quarter, or by 0.04 × 10²¹ V/m² where it is small.", "We haven't compared a gradient at Pt1 and Pt2 with measurement, so the known error doesn't cover it."]}, "run_times": {"this_property": ["Our DFT code, r²SCAN single point with electric field gradients (16 atoms, 784 k-points, spin-polarised): 2.2 min on 16 vCPUs (Intel Xeon).", "Our DFT code, r²SCAN single point with electric field gradients on a coarser k-mesh as a check (16 atoms, 400 k-points, spin-polarised): 2.7 min on 4 vCPUs (Intel Xeon).", "Our DFT code, r²SCAN single point (16 atoms, 400 k-points, spin-polarised): 51 s on 16 vCPUs (AMD EPYC).", "Together these used 60 vCPU-minutes."]}}